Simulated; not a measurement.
{"formula": "TaV2Mo", "space_group": "P4/mmm", "property": "relaxed structure and formation energy", "method": {"name": "r²SCAN", "program": "dft", "known_error": "On magnetic metals in our tests, it missed measured formation enthalpies by 0.08 eV per atom and volumes by 2% on average. Its competing phases and elements may have used any of our builds. Put on one zero, their energies agreed within 0.13 meV per atom in nine of ten, but about one magnetic run in fifty ended in another state."}, "notes": ["A learned potential took the relaxation's first steps, and DFT finished it. No distortion of lower symmetry was looked for, except any that an order of spins or orbitals brings, so the crystal may be unstable against one.", "The values with spin–orbit coupling rest on a further run, with no atom moved and the spins started along c. All the others leave it out.", "The hull is built from a list of measured and predicted phases of these elements, in the same method. Most of those were relaxed by a learned potential and then loosely by DFT, which in a few left the potential's cell as it was.", "In our tests the cohesive energies of 22 transition metals missed by 0.4 eV per atom on average, and a compound carries its elements' errors in proportion.", "The states at the Fermi level are averaged over about 0.1 eV.", "The formation energy is relative to bcc Ta, bcc V and bcc Mo.", "Our list of phases has no other structure of this formula, so none was compared."], "caution": "Some of these results are doubtful; see the notes after them.", "values": {"formation_energy_eV_per_atom": -0.058, "energy_above_hull_meV_per_atom": 110, "cohesive_energy_eV_per_atom": 5.79, "band_gap_eV": 0.0, "states_at_fermi_level_per_eV_per_atom": 1.17, "unenhanced_sommerfeld_coefficient_mJ_per_K2_per_mol_of_atoms": 2.77, "density_g_per_cm3": 10.48, "volume_Å3_per_atom": 15.01, "magnetic_order": "antiferromagnetic", "kind_of_order_is_decided_in_this_method": false, "net_moment_μB_per_formula_unit": 0.0, "formation_energy_with_spin_orbit_eV_per_atom": -0.062, "band_gap_with_spin_orbit_eV": 0.0, "states_at_fermi_level_with_spin_orbit_per_eV_per_atom": 1.15, "dimensions_of_bonding": 3, "is_polar": false, "nearest_neighbours_Å": {"V–Mo": 2.65, "Ta–V": 2.74}, "neighbours": {"Ta": "8 V at 2.74 Å, 4 Ta at 3.09 Å and 2 Mo at 3.14 Å", "V": "4 Mo at 2.65 Å, 4 Ta at 2.74 Å and 6 V (1 at 2.97, 4 at 3.09 and 1 at 3.30 Å)", "Mo": "8 V at 2.65 Å, 4 Mo at 3.09 Å and 2 Ta at 3.14 Å"}, "lowest_mixture_of_other_formulas": [{"formula": "Ta2V3Mo", "space_group": "R-3m", "share_of_atoms": 0.75, "formation_energy_eV_per_atom": -0.18, "structure_is_from": "Alexandria"}, {"formula": "VMo", "space_group": "Pm-3m", "share_of_atoms": 0.25, "formation_energy_eV_per_atom": -0.13, "structure_is_from": "OQMD"}], "energy_above_that_mixture_meV_per_atom": 110}, "structure": {"cell": {"a": 3.094, "c": 6.271}, "sites": [["Ta", "1a", 0, 0, 0], ["V", "2h", 0.5, 0.5, 0.2629], ["Mo", "1b", 0, 0, 0.5]], "relaxed_in": "r²SCAN", "before_relaxation": {"source": "a calculated one from the Alexandria database", "space_group": "P4/mmm", "cell": {"a": 3.107, "c": 6.297}, "sites": [["Ta", "1a", 0, 0, 0], ["V", "2h", 0.5, 0.5, 0.2616], ["Mo", "1b", 0, 0, 0.5]]}}, "notes_on_the_results": {"notes": ["The magnetic order is undecided, since the lowest states are too close to rank with confidence. DFT often gives a metal weak moments that the real one lacks, so this one's may not be real."]}, "run_times": {"relaxation_and_ground_state": ["The learned potential PET-OMat, first guess at the structure, which DFT may not use (4 atoms): 10 s on 4 vCPUs (AMD EPYC).", "r²SCAN single point, 15 runs: from 9 s (4 atoms, 144 k-points, spin-polarised) to 28 s (8 atoms, 256 k-points, spin-polarised, light settings) on 4 vCPUs (Intel Xeon), summing to 4.6 min.", "r²SCAN single point (8 atoms, 1,944 k-points, spin-polarised): 38 s on 16 vCPUs (Intel Xeon).", "r²SCAN relaxation, 2 runs (4 atoms, 576 k-points): 10 s (4 steps) and 13 s (5 steps) on 4 vCPUs (Intel Xeon).", "r²SCAN relaxation, 3 runs (5 steps): from 12 s (4 atoms, 3,888 k-points) to 1.9 min (8 atoms, 1,944 k-points, spin-polarised) on 16 vCPUs (Intel Xeon), summing to 2.4 min.", "r²SCAN single point with band energies (8 atoms, 1,944 k-points, bands at 172 k-points, spin-polarised): 32 s on 16 vCPUs (Intel Xeon).", "r²SCAN single point with density of states (8 atoms, 147 k-points, 1,176-point k-mesh for the density of states, spin-polarised): 24 s on 16 vCPUs (Intel Xeon).", "r²SCAN+SOC single point with density of states (8 atoms, 147 k-points, 1,176-point k-mesh for the density of states): 22 s on 16 vCPUs (Intel Xeon).", "Together these used 90 vCPU-minutes."]}}